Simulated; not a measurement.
{"formula": "C15H16N2O", "space_group": "Cc", "property": "spin–orbit splittings at the band edges", "method": {"name": "r²SCAN with spin–orbit coupling", "program": "dft", "known_error": "In our tests on 11 semiconductors with no atom heavier than tellurium, r²SCAN's split-off energies were typically 5% under the measured ones (in Carrier and Wei, arXiv:cond-mat/0403409), while its gaps are usually too narrow, and its spin splittings have had only one test against measurement (Sakano et al., arXiv:1205.3005)."}, "notes": ["The bands, and so the gap, were made self-consistent with spin–orbit coupling, with no atom moved.", "Coordinates of k are in the reciprocal axes of the conventional cell.", "The remaining notes are on the crystal's structure and ground state.", "In a crystal of molecules, the gap in r²SCAN+rVV10 was typically 35 to 45% narrower than by G₀W₀ in our tests."], "values": {"r²SCAN_gap_without_the_coupling_eV": 3.34, "r²SCAN_gap_with_the_coupling_eV": 3.34, "valence_top_at": "near k = (0.53, 0.14, 0.03)", "conduction_bottom_at": "near k = (0.42, 0.92, 0)", "valence_spin_splitting_meV": 0, "valence_spin_splitting_coefficient_α_eV_Å": "under 0.05", "conduction_spin_splitting_meV": 0}, "structure": {"cell": {"a": 6.609, "b": 17.589, "c": 10.294, "beta": 106.25}, "sites": [["C", "4a", 0, 0.0009, 0], ["C", "4a", 0.0084, 0.2281, 0.9193], ["C", "4a", 0.0163, 0.4315, 0.7521], ["C", "4a", 0.0671, 0.4235, 0.2238], ["C", "4a", 0.0731, 0.2902, 0.733], ["C", "4a", 0.0983, 0.4987, 0.7079], ["C", "4a", 0.1108, 0.3713, 0.7073], ["C", "4a", 0.1824, 0.1842, 0.8832], ["C", "4a", 0.1771, 0.3722, 0.1671], ["C", "4a", 0.2412, 0.4748, 0.6355], ["C", "4a", 0.2663, 0.2402, 0.7969], ["C", "4a", 0.2862, 0.1592, 0.3283], ["C", "4a", 0.3169, 0.3975, 0.0955], ["C", "4a", 0.3533, 0.4742, 0.0778], ["C", "4a", 0.3632, 0.0767, 0.3333], ["H", "4a", 0.041, 0.0462, 0.4433], ["H", "4a", 0.1468, 0.0241, 0.0659], ["H", "4a", 0.1093, 0.1345, 0.8245], ["H", "4a", 0.1532, 0.3117, 0.176], ["H", "4a", 0.1621, 0.1694, 0.2339], ["H", "4a", 0.2246, 0.1722, 0.4136], ["H", "4a", 0.2264, 0.0397, 0.2937], ["H", "4a", 0.2991, 0.1634, 0.9734], ["H", "4a", 0.327, 0.2138, 0.7197], ["H", "4a", 0.3247, 0.3627, 0.5866], ["H", "4a", 0.3907, 0.2755, 0.861], ["H", "4a", 0.3983, 0.3561, 0.05], ["H", "4a", 0.4347, 0.0595, 0.4383], ["H", "4a", 0.4269, 0.4547, 0.4278], ["H", "4a", 0.4607, 0.0957, 0.7803], ["H", "4a", 0.4784, 0.2374, 0.1393], ["O", "4a", 0.4248, 0.287, 0.5094], ["N", "4a", 0.2458, 0.3967, 0.6366], ["N", "4a", 0.4564, 0.2124, 0.3344]], "relaxed_in": "r²SCAN+rVV10", "starting_structure": "a measured one from the Crystallography Open Database"}, "ground_state": {"method": "r²SCAN+rVV10", "program": "dft", "energy_above_hull_meV_per_atom": 125, "magnetic_order": "none"}, "notes_on_the_results": {"notes": ["Without the coupling, neither edge is a threefold level that lies clear of the other bands, so no split-off energy is given.", "Spins at the valence edge: the band's two branches lie within 1 meV of each other. Near the zone-boundary point k = (0.5, 0.5, 0) they have no splitting that is linear in k, or one with a coefficient under 0.05 eV Å.", "Spins at the conduction edge: the band's two branches lie within 1 meV of each other. The edge lies 0.170 Å⁻¹ from the zone-boundary point k = (0.5, 0.5, 0), where time reversal makes them meet, and 3.9 meV lower than the band there. That is more than the splitting, so the edge has been moved by something else, and no linear coefficient describes it.", "The remaining notes are on the crystal's structure and ground state.", "Its volume ends 6% smaller than in the measured structure from which it began. The calculation leaves out thermal and zero-point expansion."]}, "run_times": {"this_property": ["r²SCAN single point, 2 runs (68 atoms): 10 s (20 k-points) and 14 s (80 k-points) on 16 vCPUs.", "r²SCAN single point with band energies, 2 runs (68 atoms, 20 k-points): 29 s (bands at 26 k-points) and 61 s (bands at 60 k-points) on 16 vCPUs (Intel Xeon).", "r²SCAN+SOC single point with band energies (68 atoms, 20 k-points, with a search for the band edges over many further k-points): 2.6 min on 16 vCPUs (Intel Xeon).", "Together these used 73 vCPU-minutes."]}}